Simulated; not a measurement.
{"property": "core-level binding energies and their shifts (XPS)", "surface": "amorphous SiO₂ with 4.1 OH per nm²", "species": "What this step leaves on the surface.", "step": "First ligand exchange, on amorphous SiO₂ with 4.1 OH per nm²: SiMe₃(OEt) binds at O–H and loses Me as CH₄", "equation": "O–H* + SiMe₃(OEt) → O–SiMe₂(OEt)* + CH₄", "notation": "A star marks what is bound to the surface. Me is methyl and OEt is ethoxo.", "molecules": ["SiMe₃(OEt), ethoxytrimethylsilane", "CH₄, methane"], "structure_from": "r²SCAN+rVV10 in our DFT code relaxed it, after a search with a learned potential. In that functional the step's energy is -2.19 eV, where a negative one is downhill. That doesn't show that the step occurs, and the product may have lower forms.", "series": ["Core levels after a step on several surfaces: SiMe₃(OEt) binds at X–H and loses Me as CH₄, changing the surface", "Core levels after a step on amorphous SiO₂ with 4.1 OH per nm²: a precursor of Si binds at O–H and loses Me as CH₄, changing the rest of the precursor", "Core levels after a step on amorphous SiO₂ with 4.1 OH per nm²: SiMe₃(OEt) binds at O–H and loses L as HL, changing which ligand L reacts"], "slab": "The slab was cut from a glass that the learned potential PET-MAD-S 1.6 quenched from the melt, and that r²SCAN+rVV10 relaxed to zero stress. Its lower part is held, and the cut bonds there are capped with H or OH. That potential chose which silanols to condense, and annealed the top, and r²SCAN+rVV10 then chose among several forms. Here its cell has 61 O, 30 Si, 22 H and 4 C in all, on 1.45 nm², which makes 0.69 of the added species per nm². This is one patch of 1.5 nm² of one glass, whose sites differ from each other and from other patches'. It has strained small rings, and hollows about 5 Å deep. The clean face is metastable, as a rearranged form of a slab of 101 atoms lies about 1.6 eV lower in r²SCAN+rVV10.", "definition": "A binding energy is the energy that takes one electron out of that atom's core shell, with the other electrons relaxed and the nuclei held, as in the main line of an X-ray photoelectron spectrum (XPS). It counts from the clean face's vacuum level, with the substrate's own lines held where they are on the clean face, as spectra are aligned in practice. A measured spectrum counts from the sample's Fermi level, and so lies several eV lower, so it's the distances between the lines here, the substrate's included, that compare with one. A shift is this line less the other, so that a positive one is a higher binding energy. Its initial-state part is the change in the depth of the shell's Kohn–Sham level without a hole, and its final-state part is the rest, which is negative where the hole is better screened. Satellites, multiplets and vibrations are left out.", "method": "Plane-wave PAW DFT in VASP 6.6.1, in r²SCAN, HSE06 and PBEsol, all on that one structure, with a cutoff of 450 eV, real-space projectors, Gaussian smearing of 0.05 eV, the Γ point, and the Coulomb kernel cut off across the vacuum. The PAW files are O, Si_GW, H and C. Each energy is the difference of two self-consistent total energies, with and without the hole (ΔSCF). The hole is spherical and has no spin, and the rest of the core is frozen. The runs have no spin. The electron leaves the slab. Our own classical correction turns the thin slab, with a hole in every cell, into a thick solid with one hole. It treats the hole as a charge in a layered dielectric (after Komsa and Pasquarello, Phys. Rev. Lett. 110, 095505, 2013), whose permittivity is the slab's own answer to a field in r²SCAN. With a hole the bands' fillings are held, with few or no empty bands, so VASP's warnings of too few bands and of their order are expected. The energy is minimised until a step gains under 3 meV, or for at most 16 steps (twice, if those still gain over 30), in PBEsol from the ground state's orbitals, and then in each other functional from the last one's. That aims at the state which grows out of the ground state, though where the hole pulls an empty level down, electrons can drift into it. Charges are Bader's, from critic2, and count the hole's own. They're only a rough guide to a shift, since a hole makes its atom's basin swell, and the border between two atoms of one element moves easily. So a species' gain of Bader electrons overstates what the hole draws from the slab, most of all where its atom is bonded to the surface. A bond here is a distance within about 0.4 Å of the sum of two covalent radii. For H that is 0.3 Å, so a line's fragment may be named without an H that bridges to the surface.", "scale": "The calculation gives only differences, so each functional is made to match one measured line of each element, which no shift depends on: Si 2p3/2 at 107.1 eV in SiH4 gas (our estimate from the 107.3 eV that Ozaki et al., 2016 give for Si 2p, which we take for the doublet's centre); O 1s at 539.9 eV in H2O gas (as given by Ozaki et al., 2016); C 1s at 290.84 eV in CH4 gas (as given by Wang and Chong, 2025).", "known_errors": "Our lab check was on OH, water and small molecules on oxides, half of them on TiO₂. r²SCAN missed 14 measured shifts between two lines of one element in one sample by 0.30 eV on average, or 11% of their mean size (HSE06 by 0.31 eV and PBEsol by 0.29 eV), and by 1.1 at most, and had the right sign in 14 of the 14 of 0.2 eV or more. It missed 4 distances between lines of unlike elements by 0.34 eV on average, or 0.16% (HSE06 by 0.26 eV and PBEsol by 0.53 eV), and by 0.5 at most. That met our own marks. It had no case like this one, with such a species on this sort of substrate, so these values' errors may be larger. On the molecules by which we chose the PAW files, r²SCAN's shifts differed on average from those of all-electron PySCF, whose whole core relaxes, by 0.18 eV for Si (7%; 6 molecules; 0.11 eV in the final-state part alone), 0.03 eV for O (2%; 8 molecules; 0.05 eV in the final-state part alone) and 0.05 eV for C (1%; 10 molecules; 0.03 eV in the final-state part alone). In tests on a few insulators and semiconductors, a line moved by 0.03 eV on average and 0.16 at most with the holes twice as far apart, at the same coverage (21 holes, in PBEsol); by 0.03 eV on average and 0.10 at most with a thicker slab (9 holes, in PBEsol); by 0.01 eV on average and 0.08 at most with a finer k-mesh (15 holes, in PBEsol); by 0.03 eV on average and 0.13 at most with a cutoff of 600 eV and exact projectors (9 holes, in r²SCAN). Between our thin slabs of one compound, the distance of the substrate's own lines from each other varies by up to about 0.4 eV (0.7 in SrTiO₃). No shift of a surface species from a free molecule was checked against measurements, and such a one also has the error of the face's vacuum level. The lines are for this coverage, and include the field of the species in the other cells. In three PBEsol tests outside metals, a quarter of the coverage moved a line by 0.14 to 0.37 eV, or 14 to 27% of the species' change to the vacuum level. A line also depends on its structure: bonds 0.02 Å shorter moved one molecule's Hf 4f by 0.22 eV.", "substrate": {"about": "Its own lines are of a hole on one atom near the clean slab's middle, which is only 5 Å under its outermost atoms, moved by their initial-state shifts to the mean of that element's atoms there.", "binding_energy_eV": {"Si 2p3/2": {"r²SCAN": 108.86, "HSE06": 108.91, "PBEsol": 108.59}, "O 1s": {"r²SCAN": 538.2, "HSE06": 538.17, "PBEsol": 538.16}}, "standard_deviation_of_those_atoms'_levels_in_r²SCAN_eV": {"Si": 0.18, "O": 0.16}, "electronic_permittivity_in_the_slab's_middle_in_r²SCAN": 2.3, "change_of_the_vacuum_level_from_the_clean_face's_in_r²SCAN_eV": -0.18}, "lines": [{"line": "Si 2p3/2", "atom": "Si1", "which_is": "Si in C4H11OSi, bonded to O and 2 C, and to O of the surface", "atoms_like_it_with_itself": 1, "bond_lengths_ang": {"O": [1.66], "C": [1.84, 1.85], "surface O": [1.65]}, "height_over_the_clean_face's_outermost_heavy_atom_ang": 0.8, "binding_energy_eV": {"r²SCAN": 107.28, "HSE06": 107.31, "PBEsol": 107.17}, "shifts": [{"from": "the substrate's own line", "eV": {"r²SCAN": -1.58, "HSE06": -1.6, "PBEsol": -1.42}, "initial-state_part_in_r²SCAN_eV": -1.53, "final-state_part_in_r²SCAN_eV": -0.05}, {"from": "free SiMe3(OEt)'s Si bonded to O and 3 C", "eV": {"r²SCAN": 1.03, "HSE06": 1.04, "PBEsol": 0.94}, "initial-state_part_in_r²SCAN_eV": 1.49, "final-state_part_in_r²SCAN_eV": -0.46}], "in_r²SCAN": {"bader_charge_without_and_with_the_hole_e": [3.0, 2.55], "species'_gain_of_bader_electrons_with_the_hole": 0.2, "correction_for_the_hole's_images_already_included_eV": 2.45}}, {"line": "O 1s", "atom": "O2", "which_is": "O in C4H11OSi, bonded to C and Si", "atoms_like_it_with_itself": 1, "bond_lengths_ang": {"C": [1.44], "Si": [1.66]}, "hydrogen_bonds": ["accepted from O, 1.69 Å from the H"], "height_over_the_clean_face's_outermost_heavy_atom_ang": 0.2, "binding_energy_eV": {"r²SCAN": 537.95, "HSE06": 537.93, "PBEsol": 538.02}, "shifts": [{"from": "the substrate's own line", "eV": {"r²SCAN": -0.25, "HSE06": -0.24, "PBEsol": -0.14}, "initial-state_part_in_r²SCAN_eV": -0.14, "final-state_part_in_r²SCAN_eV": -0.11}, {"from": "free SiMe3(OEt)'s O bonded to C and Si", "eV": {"r²SCAN": 0.61, "HSE06": 0.63, "PBEsol": 0.59}, "initial-state_part_in_r²SCAN_eV": 1.37, "final-state_part_in_r²SCAN_eV": -0.76}], "in_r²SCAN": {"bader_charge_without_and_with_the_hole_e": [-1.39, -0.8], "species'_gain_of_bader_electrons_with_the_hole": 0.11, "correction_for_the_hole's_images_already_included_eV": 2.38}}, {"line": "C 1s", "atom": "C3", "which_is": "C in C4H11OSi, bonded to 2 H, O and C", "atoms_like_it_with_itself": 1, "bond_lengths_ang": {"H": [1.09, 1.09], "O": [1.44], "C": [1.51]}, "height_over_the_clean_face's_outermost_heavy_atom_ang": -0.5, "binding_energy_eV": {"r²SCAN": 292.06, "HSE06": 292.1, "PBEsol": 291.99}, "shifts": [{"from": "free SiMe3(OEt)'s C bonded to 2 H, O and C", "eV": {"r²SCAN": 0.02, "HSE06": 0.04, "PBEsol": -0.03}, "initial-state_part_in_r²SCAN_eV": 0.76, "final-state_part_in_r²SCAN_eV": -0.74}], "in_r²SCAN": {"bader_charge_without_and_with_the_hole_e": [0.47, -0.6], "species'_gain_of_bader_electrons_with_the_hole": 0.07, "correction_for_the_hole's_images_already_included_eV": 2.34}}, {"line": "C 1s", "atom": "C4", "which_is": "C in C4H11OSi, bonded to 3 H and Si", "atoms_like_it_with_itself": 2, "bond_lengths_ang": {"H": [1.09, 1.09, 1.09], "Si": [1.84]}, "height_over_the_clean_face's_outermost_heavy_atom_ang": 1.7, "binding_energy_eV": {"r²SCAN": 289.84, "HSE06": 289.87, "PBEsol": 289.87}, "shifts": [{"from": "free SiMe3(OEt)'s C bonded to 3 H and Si", "eV": {"r²SCAN": 0.08, "HSE06": 0.08, "PBEsol": 0.05}, "initial-state_part_in_r²SCAN_eV": 0.64, "final-state_part_in_r²SCAN_eV": -0.56}], "in_r²SCAN": {"bader_charge_without_and_with_the_hole_e": [-0.76, -1.39], "species'_gain_of_bader_electrons_with_the_hole": 0.08, "range_of_the_like_atoms'_initial-state_shifts_from_this_one_eV": [0.0, 0.07], "correction_for_the_hole's_images_already_included_eV": 2.52}}, {"line": "C 1s", "atom": "C5", "which_is": "C in C4H11OSi, bonded to 3 H and C", "atoms_like_it_with_itself": 1, "bond_lengths_ang": {"H": [1.09, 1.09, 1.09], "C": [1.51]}, "height_over_the_clean_face's_outermost_heavy_atom_ang": -0.3, "binding_energy_eV": {"r²SCAN": 290.44, "HSE06": 290.45, "PBEsol": 290.39}, "shifts": [{"from": "free SiMe3(OEt)'s C bonded to 3 H and C", "eV": {"r²SCAN": -0.08, "HSE06": -0.07, "PBEsol": -0.14}, "initial-state_part_in_r²SCAN_eV": 0.66, "final-state_part_in_r²SCAN_eV": -0.74}], "in_r²SCAN": {"bader_charge_without_and_with_the_hole_e": [0.03, -1.1], "species'_gain_of_bader_electrons_with_the_hole": 0.05, "correction_for_the_hole's_images_already_included_eV": 2.34}}, {"line": "O 1s", "atom": "O6", "which_is": "surface O bonded to Si, and to Si of the species", "atoms_like_it_with_itself": 1, "bond_lengths_ang": {"Si": [1.6], "species Si": [1.65]}, "height_over_the_clean_face's_outermost_heavy_atom_ang": -0.4, "binding_energy_eV": {"r²SCAN": 537.78, "HSE06": 537.74, "PBEsol": 537.77}, "shifts": [{"from": "the substrate's own line", "eV": {"r²SCAN": -0.43, "HSE06": -0.43, "PBEsol": -0.39}, "initial-state_part_in_r²SCAN_eV": -0.43, "final-state_part_in_r²SCAN_eV": 0.0}], "in_r²SCAN": {"bader_charge_without_and_with_the_hole_e": [-1.63, -0.91], "correction_for_the_hole's_images_already_included_eV": 2.33}}], "agreement_of_the_functionals": {"shifts_whose_sign_they_agree_on": 5, "shifts_whose_sign_they_disagree_on": 0, "other_shifts_within_0.1_eV_of_zero_in_one_or_more": 3, "their_mean_span": "0.08 eV, or 16% of the shifts' mean size"}, "clean_face's_top_atoms'_binding_energies_in_r²SCAN_eV": ["O bonded to H and Si, 0.0 Å deep: 537.80", "O bonded to H and Si, 0.4 Å deep: 538.92", "Si bonded to 4 O, 1.7 Å deep: 108.88", "O bonded to 2 Si, 2.8 Å deep: 538.15"], "structure": {"about": "In Å, with z along the outward normal. The atoms with lines are numbered, and the rest of the species and the slab's nearest atoms follow.", "cell_ang": [[12.048, 0.0, 0.0], [-0.184, 12.041, 0.0], [0.0, 0.0, 23.0]], "atoms": ["Si1 0.00 0.00 0.00", "O2 0.80 1.31 -0.65", "C3 2.05 1.15 -1.36", "C4 -1.44 0.70 0.91", "C5 2.90 2.38 -1.15", "O6 -0.50 -0.97 -1.23", "H -2.18 1.14 0.24", "H -1.12 1.46 1.63", "H -1.96 -0.09 1.46", "C 1.14 -1.01 1.04", "H 1.91 -1.51 0.45", "H 1.64 -0.40 1.80", "H 0.58 -1.79 1.56", "H 3.17 2.49 -0.10", "H 3.82 2.30 -1.74", "H 2.39 3.28 -1.46", "H 1.82 1.01 -2.42", "H 2.56 0.26 -1.00", "Si -1.45 -1.10 -2.52", "H -0.03 2.74 -0.99", "H -2.47 3.15 -1.07", "H -4.24 1.92 -0.96", "O 2.23 0.09 -4.79", "O -4.51 0.99 -0.84", "O -1.23 -2.62 -3.12", "O -1.03 0.02 -3.60", "O 2.00 2.75 -4.38", "O -2.99 -0.81 -2.15", "O -0.68 3.48 -1.13", "O 2.26 5.36 -3.30", "O -3.39 3.30 -1.37", "Si 1.59 1.49 -5.35", "Si 1.47 4.30 -4.26", "O 0.47 5.90 -1.56", "Si -0.55 4.74 -2.13", "O -0.02 4.28 -3.63", "Si -4.38 0.06 -2.13", "Si 2.30 -1.55 -4.86", "O -0.03 1.46 -5.46"]}, "run_times": ["the ground state of a slab in VASP, in PBEsol and then r²SCAN and then HSE06, with its answer to a field (117 atoms): 1,320 s on 16 vCPUs (AMD EPYC).", "a core hole of a slab in VASP, in PBEsol and then r²SCAN and then HSE06, 6 runs (117 atoms): 297 to 817 s each on 16 vCPUs (AMD EPYC, Intel Xeon)."]}